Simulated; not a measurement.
{"formula": "CsNbF6", "space_group": "R-3", "property": "Seebeck coefficient against doping and temperature", "of": {"carriers": "holes"}, "method": {"name": "Boltzmann equation at a constant relaxation time, on HSE06's bands with spin–orbit coupling, as our own script fitted them to its levels and r²SCAN's", "program": "The DFT code and BoltzTraP2 26.3.1", "known_error": "In our only tests with gaps over 1 eV in r²SCAN, on three oxides and TiCoSb, whose gaps reach 2.2 eV, it fell short of all 14 measured coefficients, typically by a third."}, "notes": ["BoltzTraP2 interpolated the bands from 50 k-points that symmetry leaves distinct, and misses further points near the edges by about 1 meV.", "Each mass is that of one parabolic band with as many holes and the same conductivity or Seebeck coefficient.", "The values without an axis are for grains of all orientations side by side.", "While one sign of carrier conducts, the coefficient depends on how the relaxation time changes with energy, and not on its length. The second set of values has scattering in proportion to the density of states, which in doped crystals missed measurements by more, nearly always falling short, and sometimes had the wrong sign.", "Doping only moves the Fermi level in the static crystal's bands, which is crude at 10²¹ per cm³. Phonon drag and polarons are left out, and whether the crystal can be so doped or so heated isn't calculated.", "The remaining notes are on the crystal's structure and ground state.", "The gap of a halide in r²SCAN is typically 25 to 35% too narrow, by our tests."], "caution": "Some of these results are doubtful; see the notes after them.", "values": {"net_doping_per_cm3": [1e+18, 1e+19, 1e+20, 1e+21], "seebeck_coefficient_microvolt_per_K": {"300 K": [846, 647, 449, 253], "600 K": [906, 708, 509, 311], "900 K": [936, 738, 540, 341]}, "seebeck_coefficient_with_scattering_by_density_of_states_microvolt_per_K": {"300 K": [766, 568, 370, 182], "600 K": [880, 682, 484, 289], "900 K": [939, 741, 543, 346]}, "seebeck_coefficient_by_axis_microvolt_per_K": {"a": {"300 K": [848, 650, 451, 254], "600 K": [903, 704, 506, 308], "900 K": [933, 735, 537, 338]}, "c": {"300 K": [841, 642, 444, 250], "600 K": [913, 715, 516, 319], "900 K": [942, 744, 546, 347]}}, "conductivity_over_relaxation_time_1e18_per_ohm_m_s": {"300 K": [0.0013, 0.013, 0.13, 1.2], "600 K": [0.00077, 0.0077, 0.077, 0.75], "900 K": [0.00059, 0.0059, 0.058, 0.57]}, "conductivity_over_relaxation_time_by_axis_1e18_per_ohm_m_s": {"a": {"300 K": [0.0014, 0.014, 0.14, 1.3], "600 K": [0.00081, 0.0081, 0.081, 0.78], "900 K": [0.0006, 0.006, 0.06, 0.59]}, "c": {"300 K": [0.0012, 0.012, 0.12, 1.1], "600 K": [0.0007, 0.007, 0.069, 0.68], "900 K": [0.00055, 0.0055, 0.055, 0.54]}}, "fermi_level_below_the_valence_band_top_eV": {"300 K": [-0.2, -0.14, -0.08, -0.02], "600 K": [-0.46, -0.34, -0.22, -0.1], "900 K": [-0.73, -0.55, -0.37, -0.19]}, "conductivity_mass_in_electron_masses": {"300 K": [21, 21, 22, 23], "600 K": [37, 37, 37, 38], "900 K": [48, 48, 48, 49]}, "seebeck_mass_in_electron_masses": {"300 K": [15, 15, 15, 15], "600 K": [12, 12, 12, 12], "900 K": [10, 10, 10, 10]}, "highest_power_factor_over_relaxation_time_1e10_W_per_m_K2_s": {"300 K": 7.9, "600 K": 7.2, "900 K": 6.7}, "doping_at_that_power_factor_per_cm3": {"300 K": 1e+21, "600 K": 1e+21, "900 K": 1e+21}, "seebeck_coefficient_at_that_power_factor_microvolt_per_K": {"300 K": 253, "600 K": 311, "900 K": 341}, "gap_of_these_bands_eV": 7.6}, "structure": {"cell": {"a": 7.869, "c": 8.106}, "sites": [["Cs", "3a", 0, 0, 0], ["Nb", "3b", 0, 0, 0.5], ["F", "18f", 0.0502, 0.2162, 0.6381]], "relaxed_in": "r²SCAN", "starting_structure": "a measured one from the Crystallography Open Database"}, "ground_state": {"method": "r²SCAN", "program": "dft", "energy_above_hull_meV_per_atom": 0, "magnetic_order": "none"}, "notes_on_the_results": {"notes": ["The holes are so heavy that they may hop rather than move in bands, which the calculation assumes.", "The bands are r²SCAN's, corrected by a fit to HSE06's own levels at 48 k-points. Near the edges the fit misses a point that is left out of it by about 3 meV, on average.", "The bands have a gap of 7.60 eV, against a gap of 6.18 eV in r²SCAN with spin–orbit coupling.", "Within 0.3 eV of their top, the valence bands have maxima at a point near k = (0, 0, 0.71) (2 valleys), at a point near k = (0, 0, 0.88) (2 valleys, 0.07 eV lower), at a point near k = (0, 0, 0.71) (2 valleys, 0.11 eV lower) and at Γ (one valley, 0.29 eV lower). Here k is in the reciprocal axes of the conventional cell. Valleys with a barrier of under 15 meV between them count as one.", "The highest power factor is sought among the dopings of 10¹⁷ to 10²¹ per cm³ that give the coefficient the carriers' own sign, and leave the Fermi level within 0.5 eV of the gap. At 300, 600 and 900 K it is still rising at one of those limits."]}, "run_times": {"this_property": ["r²SCAN+SOC single point with band energies, 4 runs (8 atoms, 81 k-points): from 5 s (bands at 12 k-points) to 8 s (bands at 40 k-points) on 16 vCPUs (AMD EPYC), summing to 26 s.", "Gaussian-process model of a hybrid's correction to the bands, 3 runs: 1 to 3 s each on 4 vCPUs (Intel Xeon), summing to 6 s.", "HSE06+SOC single point with band energies, 2 runs (8 atoms, 54 k-points, light settings): 71 s (bands at 16 k-points) and 91 s (bands at 20 k-points) on 16 vCPUs (AMD EPYC).", "BoltzTraP2, band interpolation and Boltzmann transport (8 atoms, 15 bands, 50 irreducible k-points): 8 s on 4 vCPUs (Intel Xeon).", "BoltzTraP2, band interpolation and search for valleys (8 atoms, 15 bands, 50 irreducible k-points): 2 s on 4 vCPUs (Intel Xeon).", "Together these used 51 vCPU-minutes."]}}